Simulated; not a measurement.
{"formula": "In2SbAs", "space_group": "P-4m2", "property": "quasiparticle band gap", "method": {"name": "G₀W₀ from HSE06, without phonons or spin–orbit coupling", "program": "dft", "known_error": "We have no test from so narrow a gap in HSE06, and in our tests on six crystals whose gaps in r²SCAN are too narrow to start from, G₀W₀ from HSE06 without spin–orbit coupling was 0.1 to 0.5 eV wider than the measured gap."}, "notes": ["Spin–orbit coupling on In and Sb can narrow the gap by tenths of an eV or more where their p or d states form a band edge, above all a degenerate one.", "The DFT code gives the quasiparticle levels, and our own scripts extrapolate them in plane waves and k-points and interpolate them onto a denser mesh of k-points."], "caution": "Some of these results are doubtful; see the notes after them.", "values": {"band_gap_eV": 0.22, "gap_type": "direct", "valence_top_at": "Γ", "conduction_bottom_at": "Γ", "least_direct_gap_eV": 0.22, "numerical_error_eV": 0.07, "quasiparticle_weight_at_valence_top": 0.76, "quasiparticle_weight_at_conduction_bottom": 0.77, "gap_between_the_same_states_in_HSE06_eV": 0.14, "gap_between_the_same_states_with_bare_exchange_eV": 4.3, "band_gap_with_spin_orbit_eV": null}, "measured": ["Measured on InAs0.50Sb0.50 (alloy, zinc blende, F-43m): band gap 0.11 eV (film, 5 K, magneto-infrared transmission)."], "structure": {"cell": {"a": 4.456, "c": 6.309}, "sites": [["In", "2g", 0, 0.5, 0.2669], ["Sb", "1a", 0, 0, 0], ["As", "1c", 0.5, 0.5, 0.5]], "relaxed_in": "r²SCAN+rVV10", "starting_structure": "an ordered model of a disordered alloy, made by putting other elements into a structure from the Materials Project or the Crystallography Open Database and relaxing it with the learned potential PET-OMat"}, "ground_state": {"method": "r²SCAN+rVV10", "program": "dft", "energy_above_hull_meV_per_atom": 23, "band_gap_eV": 0.0, "band_gap_with_spin_orbit_eV": 0.0, "magnetic_order": "none"}, "notes_on_the_results": {"notes": ["On 108 k-points, with the screening and the empty bands cut off at 100 eV, G₀W₀'s gap is an unconverged 0.22 eV. Extrapolating the mesh, from 75 and 108 points, changes that by +0.05 eV. Extrapolating the basis, by runs with harder PAW files and cutoffs of up to 400 eV on a coarser mesh, and by a remainder that is fitted to higher cutoffs in small cells, changes it by −0.05 eV. The numerical error is about ±0.07 eV, mostly from the basis.", "A gap as narrow as HSE06's screens too strongly, and one step of GW from it is unreliable.", "The gap with spin–orbit coupling isn't given. The coupling's effect is taken from r²SCAN's band edges, and without a hybrid the crystal has hardly any gap.", "The remaining notes are on the crystal's structure and ground state.", "Another structure of this formula, one from Alexandria in space group I-42d, lies 13 meV per atom below the crystal.", "The ground state's bands, in r²SCAN+rVV10, touch or overlap only slightly, and that functional can close a real gap."]}, "run_times": {"this_property": ["G₀W₀@HSE06 quasiparticle energies with their ground state, 2 runs (4 atoms, 312 bands, 100 eV screening cutoff): 12 s (4 k-points) and 70 s (75 k-points) on 4 vCPUs (AMD EPYC).", "G₀W₀@HSE06 quasiparticle energies with their ground state, 4 runs (4 atoms): from 10 s (4 k-points, 642 bands, 165 eV screening cutoff) to 37 s (4 k-points, 2,315 bands, 400 eV screening cutoff) on 16 vCPUs (AMD EPYC), summing to 88 s.", "r²SCAN+rVV10 single point with band energies (4 atoms, 392 k-points, bands at 27 k-points): 12 s on 4 vCPUs (Intel Xeon).", "r²SCAN single point, 2 runs (4 atoms): 6 s (72 k-points) and 27 s (1,694 k-points) on 4 vCPUs.", "r²SCAN single point with band energies, 2 runs (4 atoms, 392 k-points): 10 s (bands at 3 k-points) and 20 s (bands at 186 k-points) on 4 vCPUs (Intel Xeon).", "r²SCAN single point with band energies (4 atoms, 392 k-points, bands at 531 k-points): 13 s on 16 vCPUs (AMD EPYC).", "Together these used 37 vCPU-minutes."]}}